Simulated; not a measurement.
{"formula": "FeCu4Zn5", "space_group": "P4/mmm", "property": "relaxed structure and formation energy", "method": {"name": "r²SCAN", "program": "dft", "known_error": "On magnetic metals in our tests, it missed measured formation enthalpies by 0.08 eV per atom and volumes by 2% on average. Its competing phases and elements may have used any of our builds. Put on one zero, their energies agreed within 0.13 meV per atom in nine of ten, but about one magnetic run in fifty ended in another state."}, "notes": ["A learned potential took the relaxation's first steps, and DFT finished it. No distortion of lower symmetry was looked for, except any that an order of spins or orbitals brings, so the crystal may be unstable against one.", "The hull is built from a list of measured and predicted phases of these elements, in the same method. Most of those were relaxed by a learned potential and then loosely by DFT, which in a few left the potential's cell as it was.", "In our tests the cohesive energies of 22 transition metals missed by 0.4 eV per atom on average, and a compound carries its elements' errors in proportion.", "The states at the Fermi level are averaged over about 0.1 eV.", "A label such as Cu1 counts that element's sites, in the structure's order.", "The formation energy is relative to ferromagnetic bcc Fe, fcc Cu and hcp Zn.", "Our list of phases has no other structure of this formula, so none was compared.", "r²SCAN puts the magnetic metals Cr, Fe and Co too low in energy beside many of their compounds, so one that has been made can seem unstable, most of all where that element is among its competing phases. In our tests, the formation energies of CoSb, Co₂P, Zr₂Co, HfCo₂, FeGe, FeSi and Cr₃Si lay about 0.1 to 0.2 eV per atom above measured ones, but those of Pt's alloys with Cr or Fe (CrPt₃, FePt, FePt₃ and Fe₃Pt) lay about as far below.", "r²SCAN can give a metal moments that are too large, or that the real one lacks, and can choose the wrong order."], "caution": "Some of these results are doubtful; see the notes after them.", "values": {"formation_energy_eV_per_atom": -0.079, "energy_above_hull_meV_per_atom": 27, "cohesive_energy_eV_per_atom": 2.84, "band_gap_eV": 0.0, "states_at_fermi_level_per_eV_per_atom": 0.3, "unenhanced_sommerfeld_coefficient_mJ_per_K2_per_mol_of_atoms": 0.7, "density_g_per_cm3": 8.48, "volume_Å3_per_atom": 12.48, "magnetic_order": "ferromagnetic", "kind_of_order_is_decided_in_this_method": false, "net_moment_μB_per_formula_unit": 2.5, "dimensions_of_bonding": 3, "is_polar": false, "nearest_neighbours_Å": {"Cu–Zn": 2.56, "Fe–Zn": 2.62}, "neighbours": {"Fe": "8 Zn at 2.62 Å and 4 Fe at 2.68 Å [cuboctahedron]", "Cu1": "8 Zn at 2.56 Å and 4 Cu at 2.68 Å [cuboctahedron]", "Cu2": "8 Zn at 2.56 Å and 4 Cu at 2.68 Å [cuboctahedron]", "Zn1": "8 Cu at 2.56 Å and 4 Zn at 2.68 Å [cuboctahedron]", "Zn2": "4 Cu at 2.56 Å, 4 Fe at 2.62 Å and 4 Zn at 2.68 Å [cuboctahedron]", "Zn3": "8 Cu at 2.56 Å and 4 Zn at 2.68 Å [cuboctahedron]"}, "shortest_distances_of_other_pairs_Å": {"Fe–Cu": 3.53}, "lowest_mixture_of_other_formulas": [{"formula": "Cu5Zn8", "space_group": "I-43m", "share_of_atoms": 0.753, "formation_energy_eV_per_atom": -0.126, "structure_is_from": "the Materials Project"}, {"formula": "Cu3Zn", "space_group": "Pm-3m", "share_of_atoms": 0.147, "formation_energy_eV_per_atom": -0.076, "structure_is_by_analogy": true}, {"formula": "Fe", "share_of_atoms": 0.1}], "energy_above_that_mixture_meV_per_atom": 27}, "structure": {"cell": {"a": 2.676, "c": 17.426}, "sites": [["Fe", "1a", 0, 0, 0], ["Cu", "2g", 0, 0, 0.2029], ["Cu", "2g", 0, 0, 0.4008], ["Zn", "1d", 0.5, 0.5, 0.5], ["Zn", "2h", 0.5, 0.5, 0.1036], ["Zn", "2h", 0.5, 0.5, 0.3017]], "relaxed_in": "r²SCAN", "before_relaxation": {"source": "a calculated one from the Alexandria database", "space_group": "P4/mmm", "cell": {"a": 2.698, "c": 17.794}, "sites": [["Fe", "1a", 0, 0, 0], ["Cu", "2g", 0, 0, 0.2003], ["Cu", "2g", 0, 0, 0.4], ["Zn", "1d", 0.5, 0.5, 0.5], ["Zn", "2h", 0.5, 0.5, 0.1002], ["Zn", "2h", 0.5, 0.5, 0.3001]]}}, "notes_on_the_results": {"notes": ["The magnetic order is undecided, since the lowest states are too close to rank with confidence."]}, "run_times": {"relaxation_and_ground_state": ["The learned potential PET-OMat, first guess at the structure, which DFT may not use (10 atoms): 10 s on 4 vCPUs (AMD EPYC).", "r²SCAN single point, 5 runs (10 atoms): from 14 s (72 k-points, spin-polarised) to 38 s (676 k-points, spin-polarised) on 4 vCPUs (AMD EPYC), summing to 1.9 min.", "r²SCAN single point, 11 runs (spin-polarised): from 16 s (20 atoms, 256 k-points, light settings) to 99 s (40 atoms, 180 k-points) on 16 vCPUs (AMD EPYC), summing to 7.3 min.", "r²SCAN relaxation, 6 runs (spin-polarised): from 21 s (10 atoms, 676 k-points, 6 steps) to 2.5 min (40 atoms, 180 k-points, 7 steps) on 16 vCPUs (AMD EPYC), summing to 6.5 min.", "r²SCAN single point with band energies (10 atoms, 676 k-points, bands at 198 k-points, spin-polarised): 23 s on 16 vCPUs (AMD EPYC).", "Together these used 3.9 vCPU-hours."]}}